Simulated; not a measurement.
{"formula": "Pt2AgIn", "space_group": "Cmmm", "property": "Bader charges", "method": {"name": "r²SCAN, with Bader's analysis of the density", "program": "our DFT code", "known_error": "In our tests on over 100 crystals, our DFT code's and VASP's mean charges of an element differed by 0.01 e in the median, and by about 0.3 e at most, in perchlorates, where our DFT code's match a calculation with all the electrons."}, "notes": ["A Bader charge is not an oxidation state: in a salt it's usually smaller, and in an alloy it also counts how the atoms share the space.", "Our own script averages the atoms' charges, and gives any maximum of the density on a bond between two like atoms of a non-metal or metalloid to those atoms.", "Electrons between the atoms, as in an electride, count as an atom's unless the density has a maximum there.", "The values leave out spin–orbit coupling."], "structure": {"cell": {"a": 5.836, "b": 7.685, "c": 2.988}, "sites": [["Pt", "4e", 0.25, 0.25, 0], ["Ag", "2c", 0.5, 0, 0.5], ["In", "2d", 0, 0, 0.5]], "relaxed_in": "r²SCAN", "starting_structure": "a calculated one from the Alexandria database"}, "values": {"mean_charges_e": {"Pt": -0.56, "Ag": 0.2, "In": 0.92}, "mean_basin_volumes_Å3": {"Pt": 19.0, "Ag": 14.8, "In": 14.2}}, "ground_state": {"method": "r²SCAN", "program": "our DFT code", "energy_above_hull_meV_per_atom": 65, "magnetic_order": "none"}, "notes_on_the_results": {"notes": ["The remaining notes are on the crystal's structure and ground state.", "Another structure of this formula, one built by analogy with a form of Pt₂CuIn, in space group P4/mmm, lies 42 meV per atom below the crystal."]}, "run_times": {"this_property": ["Our DFT code, r²SCAN single point with Bader charges (4 atoms, 3,072 k-points): 44 s on 4 vCPUs (Intel Xeon)."]}}